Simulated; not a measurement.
{"formula": "VS2", "space_group": "Fmm2", "property": "effective masses", "method": {"name": "r²SCAN+rVV10 without spin–orbit coupling or phonons, as the bare bands' conductivity masses, averaged over each edge's carriers at 300 K", "program": "The DFT code and BoltzTraP2 26.3.1", "known_error": "We have no test on magnets, whose masses depend strongly on the functional."}, "notes": ["The layers lie in the ac plane.", "A carrier's mass is the harmonic mean over directions.", "The distance to the next band is the least at one k-point, among the states within 0.1 eV of the edge.", "The moments are held in their order, which a real crystal may have lost at 300 K. Another order, even of nearly the same energy, can halve or double a heavy mass.", "Values are capped at 50 mₑ. A heavier mass is only rough, and the interpolation's noise can make it far too light.", "The remaining notes are on the crystal's structure and ground state.", "r²SCAN+rVV10 can choose the wrong magnetic order, or give one to a crystal that really has none."], "caution": "Some of these results are doubtful; see the notes after them.", "values": {"electron_mass_mₑ": 1.8, "electron_masses_by_direction_mₑ": {"along c": 1.0, "along a": 1.5, "along b": "over 50"}, "electron_mass_within_layers_mₑ": 1.2, "electron_density_of_states_mass_mₑ": 7.4, "effective_density_of_conduction_states_at_300_K_per_cm3": 5.1e+20, "distance_to_the_next_conduction_band_of_its_spin_eV": 0.6, "hole_mass_mₑ": 1.2, "hole_masses_by_direction_mₑ": {"along b": 0.74, "along a": 1.4, "along c": 2.1}, "hole_mass_within_layers_mₑ": 1.7, "hole_density_of_states_mass_mₑ": 1.3, "effective_density_of_valence_states_at_300_K_per_cm3": 3.9e+19, "distance_to_the_next_valence_band_of_its_spin_eV": 0.82}, "structure": {"cell": {"a": 3.181, "b": 12.305, "c": 5.487}, "sites": [["V", "4a", 0, 0, 0], ["S", "8c", 0, 0.1203, 0.3336]], "relaxed_in": "r²SCAN+rVV10", "starting_structure": "a calculated one from the Open Quantum Materials Database"}, "ground_state": {"method": "r²SCAN+rVV10", "program": "dft", "energy_above_hull_meV_per_atom": 18, "magnetic_order": "antiferromagnetic"}, "notes_on_the_results": {"notes": ["Electrons: 1.04 mₑ along c, 1.50 along a and 81 along b, with a harmonic mean of 1.83. Within the layers the mass runs from 1.04 mₑ along c to 1.50 along a, with a harmonic mean of 1.23. Their density-of-states mass, with all bands and valleys, is 7.41 mₑ. At the edge's own wavevector, the next band of its spin lies 0.84 eV higher. Among the states within 0.1 eV of the edge, that vertical distance falls to about 0.60 eV.", "The gap of these bands, 0.14 eV, is well under HSE06's, 0.73, but HSE06 can overstate the gaps of such compounds, so either may be the nearer.", "The real crystal may be a metal, without these band edges.", "The magnetic cell is twice as large as the crystal's primitive cell. That folds the bands, so the next band can be the same one, brought from another wavevector.", "The remaining notes are on the crystal's structure and ground state.", "The crystal's relaxation moved far from the starting structure.", "Calculated moments can open a gap as narrow as this crystal's in one that is really a metal, as r²SCAN's do in TaSe₂, though a real gap may also be wider."]}, "run_times": {"this_property": ["r²SCAN+rVV10 single point with band energies, 5 runs (6 atoms, 2,048 k-points, spin-polarised): from 15 s (bands at 114 k-points) to 22 s (bands at 320 k-points) on 16 vCPUs (AMD EPYC), summing to 96 s.", "BoltzTraP2, band interpolation and Boltzmann transport (6 atoms, 8 bands, 612 irreducible k-points): 12 s on 4 vCPUs (AMD EPYC).", "Together these used 26 vCPU-minutes."]}}